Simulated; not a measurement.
{"formula": "CsSbF6", "space_group": "R-3", "property": "doping limits", "method": {"name": "r²SCAN supercells of the charged native defects, at one k-point, corrected for their size, and set against HSE06's band edges", "program": "VASP 6.6.1, with our DFT code for the band edges and the permittivity, and pydefect 0.10.1 for the correction", "known_error": "Where two crystals' limits differed by 0.75 eV or more, the one with the lower value had reached the higher measured carrier density in 26 of 26 p-type pairs, mostly against three oxides, and 36 of 47 n-type ones, and in wide gaps the limits can be too hopeful by 0.7 eV or more."}, "notes": ["The limits are from vacancies of Cs, Sb and F; the vacancy of a whole SbF₆ ion; interstitial Cs, Sb and F; the antisites F on Cs, F on Sb, Cs on F, Sb on F and Sb on Cs. Net charges are in brackets, with any spin. With its electrons paired, each is taken at its usual charges, or, if it has none, at growing charges of both signs, up to one that is too great for it, and beyond 4 only as far as its ions' full charges lead. Unpaired electrons are tried where one of those states has a level for them. A listed state needn't be the defect's stable one anywhere in the gap, and at a high charge may include carriers that the host traps beside it. No molecular ion was calculated as an interstitial. The supercell has 48 atoms, and its images lie 9.5 Å apart. There, at one mean-value k-point, away from Γ, VASP relaxed 58 defect structures with PBEsol, and then, with r²SCAN, each defect's best at each charge that it held. A relaxation stops, often at its first step in the second functional, once it is predicted to gain under 4 meV more in the first or 8 meV in the second, and that gain is counted. One that runs out of steps may have up to 50 meV left. The size correction (after Kumagai and Oba) uses a static permittivity of 4.6 to 4.8 by axis.", "A limit is the Fermi level at which the first of these native defects costs nothing, and says nothing of whether a dopant dissolves or is shallow. The growth may be as rich in F as the element is at 0 K, and isn't limited by the hot gas.", "The remaining notes are on the crystal's structure and ground state.", "The gap of a halide in r²SCAN is typically 25 to 35% too narrow, by our tests."], "caution": "Some of these results are doubtful; see the notes after them.", "structure": {"cell": {"a": 7.867, "c": 8.088}, "sites": [["Cs", "3a", 0, 0, 0], ["Sb", "3b", 0, 0, 0.5], ["F", "18f", 0.051, 0.2156, 0.6376]], "relaxed_in": "r²SCAN", "starting_structure": "a measured one from the Crystallography Open Database"}, "values": {"host_band_gap_eV": 7.85, "p_type_limit_above_valence_band_eV": 0.8, "n_type_limit_below_conduction_band_eV": 0.45, "growth_for_these_limits": "the best for each doping", "are_only_lower_bounds": true}, "ground_state": {"method": "r²SCAN", "program": "our DFT code", "energy_above_hull_meV_per_atom": 0, "magnetic_order": "none"}, "notes_on_the_results": {"notes": ["Aligned by the mean electrostatic potential, HSE06's valence-band top lies 1.15 eV below r²SCAN's, and its conduction-band bottom 0.44 eV above r²SCAN's, whose gap is 6.27 eV with the supercell's settings. These values leave out spin–orbit coupling, which hardly changes the ground state's gap. The chemical potentials are bounded by the crystal's competing phases, calculated in our DFT code with r²SCAN at 0 K. Any lower form of its own formula is ignored.", "p-type limit: 0.80 eV, counted from the valence-band top into the gap. With the Fermi level there, the SbF₆ vacancy (+) costs nothing. This is in the growth that favours p-type doping most, with chemical potentials, counted from the elements at 0 K, of −7.84 eV for Cs, −14.58 eV for Sb and 0.00 eV for F, in equilibrium with F₂ and solid CsSb₂F₁₁ from the Materials Project.", "In that growth, with the Fermi level at the valence-band top, the formation energies, in the order in which the donors would pin it, are −0.80 eV for the SbF₆ vacancy (+), −0.57 eV for F on Sb (2+), −0.28 eV for interstitial F (+), −0.03 eV for the F vacancy (+) and −0.03 eV for F on Sb (+, spin 1/2). For interstitial Cs (+), interstitial Sb (5+), interstitial Sb (3+), Cs on F (2+), Sb on F (2+), Sb on F (4+), Sb on F (6+), Sb on Cs (4+) and Sb on Cs (2+) there is only a rough estimate from PBEsol, by which each would pin the Fermi level later. Around the SbF₆ vacancy (+), its 6 nearest Cs (at first 4.04 to 4.74 Å away) move about 0.1 Å outwards, counted from where the ion's middle was.", "n-type limit: 0.45 eV, counted from the conduction-band bottom into the gap. With the Fermi level there, interstitial F (−) and the F vacancy (−) cost nothing. This is in the growth that favours n-type doping most, with chemical potentials, counted from the elements at 0 K, of −3.10 eV for Cs, −2.81 eV for Sb and −2.75 eV for F, in equilibrium with solid Cs₃SbF₈ (structure by analogy).", "In that growth, with the Fermi level at the conduction-band bottom, the formation energies, in the order in which the acceptors would pin it, are −0.45 eV for interstitial F (−), −0.45 eV for the F vacancy (−), −0.42 eV for the Cs vacancy (−), −0.47 eV for F on Cs (2−), 3.34 eV for F on Cs (−, spin 1/2), 11.53 eV for F on Sb (2−, spin 1) and 15.13 eV for F on Sb (−, spin 1/2). For the Sb vacancy (5−), F on Sb (4−), F on Sb (6−), F on Sb (3−), Cs on F (2−) and Sb on F (2−) there is only a rough estimate from PBEsol, by which each would pin the Fermi level later. Interstitial F (−) has 1 Sb at 1.99 Å and 2 F at 2.29 to 2.32 Å, and one F atom has moved 1.0 Å away from it.", "HSE06 often falls short in a gap this wide. DD-RSH-CAM, a hybrid whose exact exchange follows the crystal's screening in r²SCAN, puts the band edges 12.4 eV apart, by our DFT code and without spin–orbit coupling. With its edges in place of HSE06's, the same defects would give a p-type limit of 3.98 eV and an n-type limit of 1.84 eV. That can't be trusted across so large a difference, but the limits from HSE06 are probably too hopeful.", "F on Cs (2+), F on Cs (+), F on Sb (4+), F on Sb (3+) and Cs on F (4+) are left out, since each doesn't hold that charge here, and takes electrons from the valence band or from distant atoms. F on Cs (4−), Cs on F (4−) and Sb on F (4−) are left out, since each doesn't hold that charge here, and gives electrons to the conduction band or to distant atoms. Whether a defect holds a charge was tested only in PBEsol or r²SCAN, so a state that is left out might be held with the Fermi level between r²SCAN's band edge and HSE06's. The p-type limit lies beyond r²SCAN's own band edge, so such a state could pin the Fermi level sooner. One of the runs for each of F on Sb (2−, spin 1) and F on Sb (−, spin 1/2) gave no usable energy, so a cheaper form may have been missed.", "A self-trapped hole in the perfect crystal, which isn't counted here, costs nothing with the Fermi level 1.59 eV above the valence-band top, so by this method it pins the Fermi level there first.", "A self-trapped electron in the perfect crystal, which isn't counted here, costs nothing with the Fermi level 1.34 eV below the conduction-band bottom, so by this method it pins the Fermi level there first."]}, "run_times": {"this_property": ["Our DFT code, r²SCAN single point (8 atoms, 81 k-points): 8 s on 4 vCPUs (Intel Xeon).", "Our DFT code, HSE06 single point with band energies (8 atoms, 54 k-points, bands at 1 k-point): 19 s on 16 vCPUs (AMD EPYC).", "Our DFT code, r²SCAN single point with band energies (8 atoms, 128 k-points, bands at 4 k-points): 13 s on 4 vCPUs (Intel Xeon).", "Our DFT code, r²SCAN DFPT Γ-point phonons, permittivity and Born charges with their ground state (8 atoms, 81 k-points, further k-points of its own for the field's response): 20 s on 16 vCPUs (AMD EPYC).", "pydefect, finite-size charge corrections, 69 runs: 1 to 3 s each on 4 vCPUs, summing to 2.4 min.", "Our DFT code, r²SCAN DFPT permittivity and Born charges with their ground state (8 atoms, 81 k-points, further k-points of its own for the field's response): 5 s on 16 vCPUs (AMD EPYC).", "Our DFT code, RPA@r²SCAN dielectric matrix at one q-point with its ground state (8 atoms, 4 k-points, 1,297 empty bands, 150 eV screening cutoff): 9 s on 16 vCPUs (Intel Xeon).", "Our DFT code, DD-RSH-CAM single point (8 atoms, 54 k-points): 24 s on 16 vCPUs (Intel Xeon).", "Our DFT code, DD-RSH-CAM's screened stand-in single point with band energies (8 atoms, 54 k-points, bands at 1 k-point): 25 s on 16 vCPUs (Intel Xeon).", "Its runs, timed or not, include those on the perfect crystal, and any on an element, but not those behind its hull of competing phases."]}}